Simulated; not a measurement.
{"step": "AlH2(hfac)* → AlH(hfac)* + H*", "abbreviations": {"hfac": "hexafluoroacetylacetonate, C5HO2F6"}, "face": "θ-CuAl₂(101)", "about": "Part of a network of reactions for the thermal atomic layer deposition of CuAl2 on itself. The slab was cut from the crystal at rev-vdW-DF2's lattice (a = 6.044, c = 4.870 Å), and is 6.3 Å thick, with its lowest 42% of atoms held and Al and Cu outermost. In rev-vdW-DF2 its surface energy is 20% above that of the lowest face that was tried, (001), at chemical potentials midway between those of the film's equilibria with its two neighbouring solids. In rev-vdW-DF2's tests of this slab with Cl, CO and an adatom, a finer k-mesh than the energies' moved an energy of adsorption by up to 0.03 eV (2.5%), a wider cell (where the site was the same) by 0.01 eV (1.1%), and more held layers by 0.11 eV (10.4%), where the percentages are of those energies' mean size. By rev-vdW-DF2's static energies this ending would take up more Al even at the film's Al-poor limit, so a lone fragment here binds to a face that would probably be partly covered. The film is taken to be this form of the crystal, though it may grow in another, or be amorphous.", "method": "Plane-wave PAW DFT in our DFT code. rev-vdW-DF2 made the structures and vibrations, from starts that learned potentials proposed, and r²SCAN+rVV10, optB88-vdW and RPBE are single points on those structures. optB88-vdW is close kin to rev-vdW-DF2, so their agreement shows little, and RPBE has no dispersion, so it binds large fragments too weakly. A star marks what is adsorbed. Each fragment is alone in its cell on a clean face, where a film that grows is crowded and rough. Energies are electronic, with no zero-point energy unless they say so. The slab is Al64Cu32, with its lowest 40 atoms held, in a cell of 1.88 nm² by 25 Å, with a dipole correction. Its k-mesh is 2×2 shifted for structures and 2×2 shifted for energies, which are extrapolated from a Gaussian smearing of 0.2 eV. Each energy had a search for lower electronic states. rev-vdW-DF2's also tested for a magnet, and the other methods have spin only where it found one. Wavenumbers are with the slab held still, so by the reduced mass the stretch of a bond to one of its atoms is too low, by up to about half where that atom is much the lighter. Reactants and products are each at their lowest found, and apart, from runs that aren't among those timed here. Free molecules and solids were relaxed in rev-vdW-DF2 too, in cells and meshes of their own, and each method has one cutoff for them and the slab. Atoms count as bonded within 1.22 times the sum of their covalent radii plus 0.1 Å, and hollows of different stacking aren't told apart.", "search": "The learned potential PET-MAD began 18 scans and 40 guesses with the bonds half made, and refined the lowest, which it also tried at 24 other places. Another learned potential climbed from 32 copies of the lowest tops. DFT tried 2 of the lowest paths, and a lower one may exist. Moves between sites and conformers are taken to be faster than the step. One calculator jumped between all these structures, which is the likely cause of any warning on its trajectory's energy.", "known_errors": ["Against 15 barriers of small molecules on Ru, Rh, Ir and NiAl, derived from measurements (three are those of functionals that match molecular beams, one of them RPBE), the mean absolute error was 0.41 eV (46% of the mean size) in rev-vdW-DF2, 0.50 (55%) in r²SCAN+rVV10, 0.35 (39%) in optB88-vdW and 0.16 (18%) in RPBE. On average rev-vdW-DF2 put the 7 from the gas 0.56 eV (77%) too low, the 5 splittings on the surface 0.29 eV (31%) too low and the 3 recombinations 0.28 eV (22%) too high. In rev-vdW-DF2, 29 differences between them of over 0.2 eV (0.87 on average) were 58% off, and 86% had the right sign. So rev-vdW-DF2 missed our pass mark (0.2 eV and 25%, with differences under 50% off and 85% right in sign). RPBE met it. Trends between faces are barely tested. No measured case had a halogen, a precursor or a large ligand, or was on Mo or a silicide.", "In all 26 whole reactions that were checked against tabulated enthalpies (of metal halides, carbonyls and RuO₄), all four methods put the way from the gaseous precursor to the film too far uphill, by a mean 1.6 to 1.9 eV a molecule (47% to 57% of the mean size). Their spread doesn't show this error, and how it's shared among the steps is unknown.", "A random 162 steps were searched again on PET-MAD alone, about three times as hard and from another seed. In rev-vdW-DF2 its top was over 0.1 eV lower (about 14% of a typical barrier) in 24, and that much higher in 11. Only 10 of the lower ones were converged saddles that lead to the products, and those were at most 0.5 eV lower.", "As a test of the program alone, VASP made r²SCAN+rVV10 single points on the same structures for 1099 steps of smaller fragments without spin. Its barriers differed from our DFT code's by a mean 0.004 eV (0.6% of their mean size), and by at most 0.03."], "outcome": "The top is a saddle that was converged on DFT's forces, with a negative curvature along its mode. DFT relaxations from its two sides gave the structures before and after it. Those could stop at 0.05 eV/Å, so either may be a shelf and no true minimum.", "top_above_the_reactants_eV": {"r²SCAN+rVV10": 0.32, "optB88-vdW": 0.48, "RPBE": 0.4}, "top_above_the_free_molecule_eV": {"r²SCAN+rVV10": -2.06, "optB88-vdW": -1.69, "RPBE": 0.11, "signs": "differ, but only by RPBE's"}, "reaction_energy_eV": {"rev-vdW-DF2": -0.33, "r²SCAN+rVV10": -0.38, "optB88-vdW": -0.33, "RPBE": -0.4, "range": "0.07 eV, 19% of their mean size (0.05 eV without RPBE)", "signs": "agree"}, "rates": {"about": "By transition-state theory, at kT/h over the highest in free energy of the top and the two sides, with no tunnelling, diffusion or count of equivalent paths. Where two fragments meet, a constant is per site, and is to be multiplied by both coverages. The adsorbate's atoms vibrate harmonically on a rigid slab, with imaginary modes and those under 50 cm⁻¹ raised to that, which understates the entropy of what is loosely bound.", "°C": [200, 300, 400], "forward": {"rev-vdW-DF2_zero_point_change_to_the_top_eV": -0.05, "rev-vdW-DF2_prefactor_over_the_top_at_300_°C_per_s": "7.2e+12", "log10_rate_constant_per_s": {"rev-vdW-DF2": [9.2, 9.9, 10.3], "r²SCAN+rVV10": [9.9, 10.5, 10.9], "optB88-vdW": [8.2, 9.1, 9.7], "RPBE": [9.0, 9.8, 10.3], "range": [1.7, 1.4, 1.2], "range_without_RPBE": [1.7, 1.4, 1.2]}}, "backward": {"rev-vdW-DF2_zero_point_change_to_the_top_eV": -0.04, "rev-vdW-DF2_prefactor_over_the_top_at_300_°C_per_s": "7.7e+12", "log10_rate_constant_per_s": {"rev-vdW-DF2": [5.5, 6.9, 7.8], "r²SCAN+rVV10": [5.7, 7.0, 7.9], "optB88-vdW": [4.6, 6.1, 7.1], "RPBE": [4.6, 6.1, 7.2], "range": [1.1, 0.9, 0.8], "range_without_RPBE": [1.1, 0.9, 0.8]}}, "from_the_gas": {"about": "Of an ideal gas that is trapped at every collision, and then either leaves or takes this step, on 15 sites a nm².", "collisions_per_site_and_s_at_10_Pa": [5300.0, 4800.0, 4400.0], "log10_chance_per_collision": {"rev-vdW-DF2": [0.0, 0.0, 0.0], "r²SCAN+rVV10": [0.0, 0.0, 0.0], "optB88-vdW": [0.0, 0.0, 0.0], "RPBE": [-7.3, -7.1, -6.9], "range": [7.3, 7.1, 6.9], "range_without_RPBE": [0.0, 0.0, 0.0]}}}, "in_rev-vdW-DF2": {"apart": {"AlH2(hfac)*": "Al to 2 Al and 1 Cu; H to 1 Cu; O to 1 Al (×2); C to 1 Al", "AlH(hfac)*": "Al to 2 Al and 1 Cu; O to 1 Al (×2); C to 1 Al", "H*": "H to 1 Al and 1 Cu"}, "along_the_path": {"before": {"eV_against_the_top_on_the_structures_mesh": -0.01, "parting_Al1–H2_Å": 1.93, "bonded": "Al to 1 Al and 1 Cu; H to 1 Cu; O to 1 Al (×2); C to 1 Al and 1 Cu"}, "top": {"eV_against_the_top_on_the_structures_mesh": 0.0, "parting_Al1–H2_Å": 2.12, "bonded": "Al to 2 Al and 1 Cu; H to 1 Cu; O to 1 Al (×2); C to 1 Al and 1 Cu"}, "after": {"eV_against_the_top_on_the_structures_mesh": -0.04, "parting_Al1–H2_Å": 2.71, "bonded": "Al to 2 Al and 1 Cu; H to 1 Al and 1 Cu; O to 1 Al (×2); C to 1 Al and 1 Cu"}}, "at_the_top": {"bonds_to_the_slab_Å": {"Al1–Cu(s)": [2.54], "Al1–Al(s)": [2.98, 3.13], "H2–Cu(s)": [1.57], "O4–Al(s)": [1.84], "C5–Cu(s)": [2.15], "C5–Al(s)": [2.52], "O9–Al(s)": [1.98]}, "own_bonds_Å": {"Al1–H3": 1.58, "Al1–O4": 1.89, "O4–C5": 1.48, "C5–C6": 1.46, "C6–C8": 1.35, "Al1–O9": 1.87, "C8–O9": 1.38, "C8–C10": 1.51, "C10–F11": 1.35, "C10–F12": 1.36, "C10–F13": 1.36, "C5–C14": 1.53, "C14–F15": 1.35, "C14–F16": 1.36, "C14–F17": 1.37}, "bader_charge_e": -1.35, "bader_charges_e": {"Al1": 2.18, "O4": -1.42, "C5": 0.22, "C6": -0.01, "C8": 0.48, "O9": -1.43, "C10": 1.74, "F11": -0.63, "F12": -0.61, "F13": -0.64, "C14": 1.71, "F15": -0.64, "F16": -0.62, "F17": -0.66}, "work_function_eV": {"clean": 4.58, "with_it": 4.89}, "d_band_centre_of_the_bonded_atoms_when_clean_eV": -3.3, "largest_move_of_a_slab_atom_Å": 0.28, "wavenumbers_cm-1": "134i 32 47 53 56 69 76 100 132 137 179 205 232 271 281 288 311 320 359 378 442 470 495 502 522 540 565 578 613 626 627 647 676 736 755 819 856 913 1010 1047 1054 1088 1098 1140 1164 1251 1302 1619 1627 1907 3091"}}, "notes": ["Whatever has over nine atoms other than H is in a wider cell than the rest. Each energy is taken against its own cell's clean slab.", "No barrier was sought between the gas and its adsorbed state."], "run_times": ["a search for a fragment's poses with the learned potential PET-MAD (113 atoms): 904 s on 16 vCPUs (Intel Xeon).", "a search for a step's saddles with the learned potential PET-MAD (113 atoms): 717 s on 16 vCPUs (Intel Xeon).", "rev-vdW-DF2 search for a saddle and its ends in our DFT code, with the learned potential PET-MAD choosing the steps, 2 runs (113 atoms): 254 to 3,683 s each on 16 vCPUs (AMD EPYC).", "rev-vdW-DF2 relaxation of a slab in our DFT code (96 atoms): 142 s on 16 vCPUs (Intel Xeon).", "rev-vdW-DF2 single point on a slab in our DFT code, with a search for lower electronic states, 3 runs (96 to 113 atoms): 40 to 200 s each on 16 vCPUs (AMD EPYC, Intel Xeon).", "r²SCAN+rVV10 single point on a slab in our DFT code, with a search for lower electronic states, 2 runs (96 to 113 atoms): 136 to 348 s each on 16 vCPUs (Intel Xeon).", "optB88-vdW single point on a slab in our DFT code, with a search for lower electronic states, 2 runs (96 to 113 atoms): 31 to 92 s each on 16 vCPUs (AMD EPYC, Intel Xeon).", "RPBE single point on a slab in our DFT code, with a search for lower electronic states, 2 runs (96 to 113 atoms): 27 to 118 s each on 16 vCPUs (AMD EPYC, Intel Xeon).", "searches for saddles and their ends with a learned potential, and not DFT (113 atoms): 23 s on one shared H100.", "rev-vdW-DF2 force constants of an adsorbate by finite differences in our DFT code, 3 runs (113 atoms): 588 to 1,086 s each on 16 vCPUs (AMD EPYC, Intel Xeon)."]}